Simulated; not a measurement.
{"formula": "Li3Sc2USe6", "space_group": "C2/m", "property": "Bader charges", "method": {"name": "r²SCAN, with Bader's analysis of the density", "program": "our DFT code", "known_error": "In our tests on over 100 crystals, our DFT code's and VASP's mean charges of an element differed by 0.01 e in the median, and by about 0.3 e at most, in perchlorates, where our DFT code's match a calculation with all the electrons."}, "notes": ["A Bader charge is not an oxidation state: in a salt it's usually smaller, and in an alloy it also counts how the atoms share the space.", "Our own script averages the atoms' charges, and gives any maximum of the density on a bond between two like atoms of a non-metal or metalloid to those atoms.", "The values leave out spin–orbit coupling.", "The remaining notes are on the crystal's structure and ground state.", "A partly filled 5f shell has several states in r²SCAN, and a calculation can end in one that is up to 0.1 eV per atom above the lowest, with another gap and another ranking of the magnetic orders.", "The ground state's moments on uranium are the spins alone, without the orbital moments that spin–orbit coupling brings. The real moments on uranium, and their order, may be quite different, or they may vanish.", "r²SCAN puts the filled 5f levels of uranium too high and the empty ones too low, so the real gap may be much wider than r²SCAN's.", "The ground state's band edges weren't searched for again with spin–orbit coupling, so its gap with that may be too wide. The ground state's two gaps alone don't show whether spin–orbit coupling has inverted the bands.", "r²SCAN can choose the wrong magnetic order, or give one to a crystal that really has none."], "caution": "The crystal's structure or ground state is in some doubt; see the notes after the results.", "values": {"mean_charges_e": {"Li": 0.91, "Sc": 1.79, "U": 1.85, "Se": -1.36}, "mean_basin_volumes_Å3": {"Li": 4.0, "Sc": 11.0, "U": 21.4, "Se": 34.8}}, "structure": {"cell": {"a": 6.874, "b": 11.922, "c": 6.848, "beta": 109.55}, "sites": [["Li", "2a", 0, 0, 0], ["Li", "4g", 0, 0.3315, 0], ["Sc", "4h", 0, 0.1668, 0.5], ["U", "2d", 0, 0.5, 0.5], ["Se", "4i", 0.2306, 0, 0.7483], ["Se", "8j", 0.242, 0.1761, 0.2544]], "relaxed_in": "r²SCAN", "starting_structure": "a calculated one from the Alexandria database"}, "ground_state": {"method": "r²SCAN", "program": "our DFT code", "energy_above_hull_meV_per_atom": 21, "magnetic_order": "antiferromagnetic", "kind_of_order_is_decided_in_this_method": false}, "notes_on_the_results": {"notes": ["The remaining notes are on the crystal's structure and ground state.", "The magnetic order is undecided, since the lowest states are too close to rank with confidence.", "The gap depends on the order: in r²SCAN and on the same k-points, another state, with a net moment of 3.0 μB per formula unit, has no gap."]}, "run_times": {"this_property": ["Our DFT code, r²SCAN single point with Bader charges, with its SCF unconverged (24 atoms, 180 k-points, spin-polarised): 25 min on 16 vCPUs (Intel Xeon).", "Our DFT code, r²SCAN single point with Bader charges (24 atoms, 180 k-points, spin-polarised): 46 min on 32 vCPUs (Intel Xeon).", "Together these used 31 vCPU-hours."]}}